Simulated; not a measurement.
{"formula": "Sr2Ca4La", "space_group": "P3m1", "property": "electric field gradients and quadrupole couplings", "method": {"name": "r²SCAN", "program": "dft", "known_error": "In our tests on 74 crystals, none a known magnet or with a U, 83 quadrupole couplings lay typically 10% from the measured ones, but small ones can be far off, and in four salts with nearly degenerate d orbitals Fe's Mössbauer splittings were mostly 1.6 to 3 times too large."}, "notes": ["The gradients are those of the magnetic state, whose order, uneven filling of the orbitals or slight distortion can give a site a gradient or an asymmetry that the structure's symmetry forbids.", "The remaining notes are on the crystal's structure and ground state.", "r²SCAN can give a metal moments that are too large, or that the real one lacks, and can choose the wrong order."], "caution": "Some of these results are doubtful; see the notes after them.", "structure": {"cell": {"a": 4.026, "c": 23.008}, "sites": [["Sr", "1a", 0, 0, 0], ["Sr", "1a", 0, 0, 0.294], ["Ca", "1b", "1/3", "2/3", 0.146], ["Ca", "1b", "1/3", "2/3", 0.4397], ["Ca", "1c", "2/3", "1/3", 0.5796], ["Ca", "1c", "2/3", "1/3", 0.8509], ["La", "1a", 0, 0, 0.7147]], "relaxed_in": "r²SCAN", "starting_structure": "a calculated one from the Alexandria database"}, "values": {"sites": null}, "ground_state": {"method": "r²SCAN", "program": "dft", "energy_above_hull_meV_per_atom": 26, "magnetic_order": "antiferromagnetic"}, "notes_on_the_results": {"notes": ["The gradients are for atoms at rest. Vzz is the tensor's principal value of largest size, in 10²¹ V/m², and η its asymmetry. C_Q is the size of eQVzz/h, for ¹³⁹La, which has spin 7/2 and Q = +206 mb (Stone, IAEA, INDC(NDS)-0833, 2021). A site's number counts its element's sites in the structure's order. None is given as a value, since a gradient at La didn't settle.", "The gradient at La didn't settle, since its Vzz of about +0.93 changes by 1.59 on a coarser mesh of k-points.", "Vzz at other sites: Sr1 −0.13, Sr2 −0.89, Ca1 +0.12, Ca2 +0.34, Ca3 −0.29, Ca4 +0.11. Vzz at Sr and Ca is unsure, since it changes much with the k-points.", "At another element's site that isn't called unsure, a coarser mesh of k-points may change the gradient by up to a quarter, or by 0.04 × 10²¹ V/m² where it is small."]}, "run_times": {"this_property": ["r²SCAN single point with electric field gradients, 2 runs (14 atoms, spin-polarised): 14 min (144 k-points) and 23 min (441 k-points) on 16 vCPUs (AMD EPYC)."]}}